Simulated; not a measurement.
{"formula": "BaCeMnN4", "space_group": "P2_1/m", "property": "magnetic ground state among collinear orders", "method": {"name": "r²SCAN", "program": "dft", "known_error": "On compounds of Ce, Yb and the actinides in our tests, it told rightly whether a magnet has a net moment or is an antiferromagnet in 29 of 41, and gave moments to 30 of 43 that have no magnetic order. Its competing phases and elements may have used any of our builds. Put on one zero, their energies agreed within 0.13 meV per atom in nine of ten, but about one magnetic run in fifty ended in another state."}, "notes": ["The moments are spins alone, and a site's is that within a sphere whose radius is about 0.4 of its atom's shortest bond.", "A label such as N1 counts that element's sites, in the structure's order.", "The polarisation is averaged over about 0.1 eV.", "r²SCAN leaves the 4f electron of trivalent Ce at the Fermi level, which can make an insulator a metal. A partly filled 4f shell has several states in r²SCAN, and a calculation can end in one that is up to 0.1 eV per atom above the lowest.", "r²SCAN can give a metal moments that are too large, or that the real one lacks, and can choose the wrong order.", "The moment on Ce is the spin alone, without the orbital moment, which opposes the spin and is usually larger."], "caution": "Some of these results are doubtful; see the notes after them.", "values": {"magnetic_order": "ferromagnetic", "kind_of_order_is_decided_in_this_method": false, "net_moment_μB_per_formula_unit": 1.0, "magnetisation_T": 0.1, "site_moments_μB": {"Ce": 0.39, "Mn": 0.56, "N1": -0.05, "N2": -0.05}, "spin_polarisation_at_fermi_level_percent": 100, "whole_band_gap_of_the_insulating_spin_eV": 1.7, "list_of_orders": [{"order": "parallel spins", "energy_meV_per_magnetic_atom": 0}, {"order": "spins opposed in none of the Mn–Mn pairs at 4.43 Å, none at 5.02 Å, all at 5.52 Å and all at 7.40 Å", "energy_meV_per_magnetic_atom": 0.9}, {"order": "spins opposed in none of the Mn–Mn pairs at 4.43 Å, all at 5.02 Å, none at 5.52 Å and all at 7.40 Å", "energy_meV_per_magnetic_atom": 18.2}, {"order": "spins opposed in none of the Mn–Mn pairs at 4.43 Å, all at 5.02 Å, all at 5.52 Å and none at 7.40 Å", "energy_meV_per_magnetic_atom": 19.4}, {"order": "spins opposed in all of the Mn–Mn pairs at 4.43 Å, all at 5.02 Å, none at 5.52 Å and all at 7.40 Å", "energy_meV_per_magnetic_atom": 26}]}, "structure": {"cell": {"a": 5.8, "b": 5.537, "c": 7.398, "beta": 106.96}, "sites": [["Ba", "2e", 0.2197, 0.25, 0.4274], ["Ce", "2e", 0.2671, 0.25, 0.9475], ["Mn", "2e", 0.7265, 0.25, 0.8259], ["N", "2e", 0.908, 0.25, 0.0484], ["N", "2e", 0.9127, 0.25, 0.685], ["N", "4f", 0.4625, 0.5085, 0.2057]], "relaxed_in": "r²SCAN", "starting_structure": "a calculated one from the Alexandria database"}, "ground_state": {"method": "r²SCAN", "program": "dft", "energy_above_hull_meV_per_atom": 93}, "notes_on_the_results": {"notes": ["By their coarse meshes of k-points, the list's energies can be several meV off.", "The magnetic order is undecided, since the lowest states are too close to rank with confidence. One of them has opposed spins and no net moment, and the values are for another.", "This is the lowest state found from 31 collinear starts. The list's distances and energies, per Ce or Mn atom, are from rougher runs with fewer k-points, on the structure relaxed from parallel spins. With the full k-points, and relaxed only where that promised a gain, the best other state lies 0.8 meV per Ce or Mn atom higher. The list leaves out further states, from +19.7 up.", "It is a half-metal, with its gap in the minority spin.", "Without a U, r²SCAN may turn an insulating nitride with moments into a metal: in our tests HSE06 opened a gap of over 0.3 eV in 12 of 40 such metals."]}}